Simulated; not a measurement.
{"material": "amorphous SiO₂/largely crystalline HfO₂ with an oxide layer of 75% Ca and 25% W", "family": "dipole layers between amorphous silica and largely crystalline hafnia", "design": {"dopant": "W", "codopant": "Ca", "share": 75}, "added_cations_1e14_per_cm2": {"Ca": 5.44, "W": 1.81}, "method": "Learned potentials made this structure. NEP89 quenched the two films, and PET-MAD relaxed them, and then, with every mass set to 25 u, melted the middle of the stack at 5000 K, held it at 3200 K for 4.5 ps, cooled it to 1400 K in 9 ps and then to 100 K, and relaxed it. r²SCAN at 500 eV (PAW, Γ point, dipole correction) then relaxed it for up to 12 steps, towards 0.12 eV/Å. Atoms tagged 0 stayed where the potentials put them, and those tagged 2 moved as one body. The undoped stacks' and crystalline oxides' values were calculated beforehand in the DFT code, with the same PAW files. A threshold shift is the vacuum step of a blank, which is the same stack with a layer of HfO₂, less this stack's.", "check_against_measurements": "This method missed its check: for six elements, differences between mean shifts were 0.32 V off, where 0.25 was allowed and predicting no change gives 0.44. That supports a large change's direction, and not its size. The other quantities are unchecked. No measured shift was compared for Ca. No measured shift was compared for W.", "limits": "There is no silicon channel, gate metal or fixed charge, and the layer was put at the interface by hand. The potentials have no explicit long-range electrostatics. PET-MAD's energies favour large dipoles more than r²SCAN's do, so it probably exaggerates differences between layers. The slab's free faces can set its gap. The melt's height is fixed by an assumed volume for each oxide, which the added thickness mostly repeats.", "note": "This is one small glass. Its step scatters from glass to glass by 0.6 to 1.2 V, depending on the layer, so only the mean of many is a prediction. A state's shares are as the DFT code divides it among the atoms, and another division would give other shares.", "zero_of_the_shifts": "The blank only adds HfO₂ to HfO₂, which should shift nothing, yet its vacuum step lies 0.26 ± 0.05 V from that of the stack with no layer, for an unknown cause. So the zero of these shifts is unsure by about that much, and those from the blank were mostly more negative than the measured ones.", "threshold_shift_of_all_cells_V": {"mean": -0.67, "standard_error": 0.084, "cells": 128, "mean_from_the_stack_with_no_layer": -0.406}, "r2SCAN": {"vacuum_step_hafnia_less_silica_eV": -1.699, "slab_gap_eV": 2.389, "highest_filled_state_shares": {"Si": 0.03, "O": 0.95, "Hf": 0.0, "Ca": 0.02, "W": 0.0}, "lowest_empty_state_shares": {"Si": 0.01, "O": 0.37, "Hf": 0.04, "Ca": 0.0, "W": 0.58}, "threshold_shift_V": -0.323, "largest_force_left_eV_per_angstrom": 0.073, "dopants": {"Ca": {"effective_coordination_number": 4.59, "oxygen_bond_angstrom": 2.352, "share_of_its_oxygens_on_Si": 0.35, "share_of_its_oxygens_on_Hf": 0.65}, "W": {"effective_coordination_number": 5.15, "oxygen_bond_angstrom": 1.873, "share_of_its_oxygens_on_Si": 0.36, "share_of_its_oxygens_on_Hf": 0.45}}, "Si_O_Si_bridges": 42, "oxygens_on_one_Si": 12, "O_O_bonds": 0}, "structure_from_the_learned_potentials": {"cell_angstrom": [10.5, 10.5, 29.0], "elements": "Si O Si O Si O Si Si O O O Si O Si O O O Si O O O O Si O Si O O O O Si O O O O O O Si Si Si Si Si O O O O O Si O O O O O O O O O Si O O O Si Si O O O Si O Si O O Si Si O O Hf Hf O O Hf O Hf O O O O Hf Hf O Hf O Hf O O Hf O O O O O Hf O Hf O O O O Hf O O O O Hf O O Hf O O Hf Hf O O Hf O Hf Hf O Hf O O O Hf O O O Hf O O O O O O Hf Hf O O Ca O O Ca O Ca O Ca O W Ca O O O O O Ca W O", "tags": "01010000111111011111110110011001001011101000011110000010000101001101001012122112212112211222111221112121111122121111221112221212122122122212122211111111111111111111", "positions_angstrom": [[3.743, 9.258, 7.187], [5.442, 4.987, 12.754], [0.996, 9.025, 6.346], [2.144, 0.306, 9.488], [5.669, 6.847, 7.354], [3.729, 0.395, 7.401], [1.188, 6.043, 6.027], [9.689, 3.949, 5.795], [7.18, 2.257, 14.972], [0.967, 9.117, 13.315], [8.987, 1.789, 13.131], [8.719, 1.032, 9.183], [1.071, 8.767, 10.582], [1.408, 3.84, 10.891], [6.398, 7.084, 8.779], [7.52, 6.696, 13.174], [4.569, 0.842, 10.674], [4.702, 4.818, 14.265], [0.461, 4.44, 9.692], [9.334, 9.133, 12.109], [7.817, 4.053, 12.949], [0.316, 3.212, 11.908], [3.985, 4.706, 6.148], [4.751, 3.225, 14.684], [5.467, 0.124, 11.887], [5.349, 4.508, 5.222], [6.988, 3.467, 7.056], [0.222, 0.652, 11.514], [1.463, 9.96, 16.767], [10.188, 5.199, 8.461], [9.614, 4.097, 7.422], [9.448, 3.707, 14.947], [8.946, 6.193, 8.745], [3.477, 3.138, 6.386], [2.999, 7.333, 12.585], [4.702, 2.614, 8.468], [7.018, 5.376, 12.447], [8.197, 9.282, 10.953], [2.895, 0.975, 10.743], [4.295, 1.884, 7.084], [9.823, 1.954, 11.76], [2.595, 9.152, 6.038], [4.532, 5.652, 7.398], [8.241, 4.316, 5.09], [0.747, 9.041, 7.957], [2.536, 2.603, 10.63], [2.231, 5.923, 12.862], [7.903, 7.765, 10.629], [8.857, 10.002, 9.677], [8.18, 1.117, 6.052], [0.695, 7.567, 5.679], [9.844, 1.242, 8.061], [0.072, 10.287, 5.858], [0.232, 5.026, 5.209], [2.609, 0.17, 12.091], [2.716, 5.594, 5.623], [6.854, 4.629, 5.904], [5.634, 1.477, 6.271], [7.288, 1.22, 8.462], [8.865, 2.064, 10.437], [9.772, 1.103, 6.41], [8.278, 2.953, 14.03], [5.046, 8.304, 6.851], [3.22, 8.6, 8.58], [7.127, 5.354, 10.75], [7.622, 6.526, 9.682], [6.85, 6.189, 6.414], [1.79, 9.247, 9.188], [0.929, 5.877, 7.638], [10.278, 2.436, 5.611], [0.427, 9.588, 11.875], [7.044, 1.832, 6.966], [7.048, 1.482, 20.232], [3.033, 3.107, 21.898], [3.023, 9.101, 13.418], [1.785, 6.599, 23.484], [5.888, 4.853, 23.908], [9.916, 3.41, 18.113], [3.233, 3.149, 19.703], [0.638, 4.85, 23.91], [1.785, 3.101, 23.484], [3.618, 9.699, 17.909], [8.283, 3.1, 21.898], [9.597, 1.294, 20.227], [0.819, 4.839, 16.67], [9.696, 8.349, 22.38], [7.035, 3.102, 23.484], [8.264, 8.384, 15.677], [5.736, 1.576, 18.687], [0.64, 8.35, 23.904], [4.447, 8.353, 22.38], [5.562, 10.103, 22.094], [7.159, 4.644, 19.436], [5.128, 8.554, 18.646], [2.269, 1.764, 18.518], [0.64, 1.352, 23.907], [8.282, 6.604, 21.897], [3.566, 0.624, 14.698], [6.466, 10.066, 18.596], [8.044, 6.425, 19.818], [3.081, 4.855, 23.856], [9.529, 8.216, 17.088], [0.311, 6.598, 22.094], [4.234, 1.377, 20.234], [5.454, 5.724, 15.367], [0.575, 7.616, 16.028], [8.305, 10.276, 19.788], [9.169, 9.917, 18.019], [0.313, 3.102, 22.094], [3.031, 10.101, 21.896], [8.991, 8.354, 20.253], [9.698, 4.849, 22.381], [4.268, 4.974, 20.27], [9.583, 4.928, 20.218], [0.29, 5.34, 18.477], [3.511, 8.354, 15.241], [8.332, 1.355, 23.855], [1.784, 10.1, 23.481], [2.341, 8.15, 16.802], [1.394, 7.214, 18.698], [6.556, 7.185, 18.701], [9.698, 1.352, 22.38], [5.889, 1.351, 23.909], [7.033, 6.602, 23.483], [8.376, 3.016, 19.615], [3.082, 8.352, 23.854], [3.006, 6.463, 19.78], [3.081, 1.353, 23.849], [4.088, 8.276, 20.275], [8.329, 4.853, 23.852], [4.447, 4.853, 22.381], [4.658, 3.284, 18.377], [8.332, 8.352, 23.856], [8.281, 10.103, 21.898], [2.761, 0.922, 16.726], [5.561, 3.102, 22.095], [3.032, 6.602, 21.897], [5.89, 8.354, 23.907], [2.387, 4.973, 11.478], [0.309, 10.1, 22.094], [7.435, 2.287, 17.925], [4.449, 1.352, 22.378], [7.035, 10.102, 23.485], [5.561, 6.604, 22.093], [6.185, 10.332, 14.961], [4.976, 3.307, 10.372], [6.934, 10.2, 11.35], [1.688, 2.456, 15.872], [7.886, 0.456, 16.375], [9.14, 6.51, 18.086], [6.165, 7.915, 14.535], [4.915, 1.315, 16.716], [5.665, 5.182, 17.673], [4.924, 9.332, 12.672], [0.052, 3.088, 16.313], [2.316, 10.35, 19.779], [3.92, 6.957, 17.954], [9.808, 1.492, 16.308], [0.703, 6.034, 13.21], [5.558, 1.418, 12.887], [1.877, 4.716, 19.537], [9.745, 7.434, 13.87], [5.256, 1.377, 14.791], [3.145, 5.165, 14.009]]}, "structure_after_r2SCAN": {"cell_angstrom": [10.5, 10.5, 29.0], "elements": "Si O Si O Si O Si Si O O O Si O Si O O O Si O O O O Si O Si O O O O Si O O O O O O Si Si Si Si Si O O O O O Si O O O O O O O O O Si O O O Si Si O O O Si O Si O O Si Si O O Hf Hf O O Hf O Hf O O O O Hf Hf O Hf O Hf O O Hf O O O O O Hf O Hf O O O O Hf O O O O Hf O O Hf O O Hf Hf O O Hf O Hf Hf O Hf O O O Hf O O O Hf O O O O O O Hf Hf O O Ca O O Ca O Ca O Ca O W Ca O O O O O Ca W O", "tags": "01010000111111011111110110011001001011101000011110000010000101001101001012122112212112211222111221112121111122121111221112221212122122122212122211111111111111111111", "positions_angstrom": [[3.743, 9.258, 7.187], [5.416, 5.037, 12.63], [0.996, 9.025, 6.346], [2.125, 0.307, 9.43], [5.669, 6.847, 7.354], [3.729, 0.395, 7.401], [1.188, 6.043, 6.027], [9.689, 3.949, 5.795], [7.107, 2.274, 14.849], [1.032, 9.087, 13.263], [9.032, 1.801, 13.125], [8.72, 1.031, 9.178], [1.088, 8.753, 10.563], [1.436, 3.807, 10.831], [6.398, 7.084, 8.779], [7.567, 6.643, 13.141], [4.616, 0.779, 10.54], [4.68, 4.888, 14.141], [0.462, 4.436, 9.682], [9.355, 9.098, 12.087], [7.746, 3.988, 12.803], [0.389, 3.184, 11.89], [3.985, 4.706, 6.148], [4.706, 3.294, 14.541], [5.5, 0.135, 11.78], [5.349, 4.508, 5.222], [6.988, 3.467, 7.056], [0.249, 0.627, 11.526], [1.239, 9.892, 16.671], [10.188, 5.199, 8.461], [9.614, 4.097, 7.422], [9.348, 3.826, 14.828], [8.946, 6.193, 8.745], [3.477, 3.138, 6.386], [3.072, 7.332, 12.346], [4.702, 2.614, 8.468], [7.014, 5.367, 12.37], [8.227, 9.297, 10.932], [2.96, 0.96, 10.636], [4.295, 1.884, 7.084], [9.869, 1.941, 11.75], [2.595, 9.152, 6.038], [4.532, 5.652, 7.398], [8.241, 4.316, 5.09], [0.747, 9.041, 7.957], [2.555, 2.576, 10.533], [2.29, 5.941, 12.645], [7.868, 7.794, 10.615], [8.892, 9.995, 9.65], [8.18, 1.117, 6.052], [0.695, 7.567, 5.679], [9.844, 1.242, 8.061], [0.072, 10.287, 5.858], [0.232, 5.026, 5.209], [2.684, 0.17, 11.994], [2.716, 5.594, 5.623], [6.854, 4.629, 5.904], [5.634, 1.477, 6.271], [7.288, 1.22, 8.462], [8.91, 2.055, 10.432], [9.772, 1.103, 6.41], [8.23, 2.962, 13.936], [5.046, 8.304, 6.851], [3.22, 8.6, 8.58], [7.128, 5.367, 10.693], [7.631, 6.549, 9.665], [6.85, 6.189, 6.414], [1.792, 9.243, 9.173], [0.929, 5.877, 7.638], [10.278, 2.436, 5.611], [0.434, 9.56, 11.85], [7.044, 1.832, 6.966], [6.958, 1.758, 20.024], [2.948, 3.375, 21.707], [3.085, 9.072, 13.236], [1.699, 6.867, 23.294], [5.802, 5.121, 23.717], [9.809, 3.678, 17.924], [3.115, 3.356, 19.489], [0.553, 5.118, 23.72], [1.7, 3.369, 23.293], [3.511, 9.789, 17.625], [8.197, 3.368, 21.708], [9.507, 1.568, 20.039], [0.921, 4.861, 16.532], [9.611, 8.617, 22.189], [6.949, 3.37, 23.294], [8.533, 8.71, 15.476], [5.638, 1.836, 18.485], [0.555, 8.618, 23.714], [4.362, 8.621, 22.189], [5.476, 10.371, 21.904], [7.145, 4.964, 19.261], [5.093, 8.766, 18.405], [2.187, 1.892, 18.28], [0.555, 1.62, 23.716], [8.196, 6.872, 21.707], [3.471, 0.665, 14.558], [6.372, 10.326, 18.396], [8.087, 6.754, 19.584], [2.996, 5.123, 23.666], [9.851, 8.61, 16.856], [0.225, 6.866, 21.904], [4.137, 1.623, 20.037], [5.444, 5.816, 15.21], [0.71, 7.501, 15.817], [8.222, 10.552, 19.62], [9.102, 10.128, 17.914], [0.227, 3.37, 21.903], [2.946, 10.369, 21.706], [8.966, 8.634, 20.116], [9.612, 5.117, 22.19], [4.196, 5.176, 20.094], [9.56, 5.229, 20.005], [0.25, 5.564, 18.249], [3.596, 8.39, 15.059], [8.246, 1.623, 23.665], [1.698, 10.368, 23.291], [2.408, 8.139, 16.605], [1.412, 7.432, 18.516], [6.557, 7.458, 18.48], [9.612, 1.62, 22.19], [5.804, 1.619, 23.719], [6.948, 6.87, 23.292], [8.279, 3.296, 19.409], [2.997, 8.62, 23.664], [2.981, 6.671, 19.613], [2.996, 1.621, 23.659], [4.062, 8.532, 20.053], [8.243, 5.121, 23.662], [4.362, 5.121, 22.19], [4.539, 3.529, 18.189], [8.247, 8.62, 23.666], [8.196, 10.371, 21.708], [2.575, 0.956, 16.522], [5.476, 3.37, 21.905], [2.947, 6.87, 21.707], [5.805, 8.622, 23.716], [2.529, 4.905, 11.325], [0.223, 10.368, 21.904], [7.284, 2.629, 17.724], [4.364, 1.62, 22.188], [6.95, 10.37, 23.295], [5.476, 6.872, 21.902], [6.052, 10.379, 14.974], [4.741, 3.636, 10.274], [7.018, 10.279, 11.343], [1.561, 2.465, 15.596], [7.84, 0.511, 16.233], [9.246, 6.918, 17.89], [6.236, 8.017, 14.383], [4.702, 1.491, 16.585], [5.67, 5.357, 17.525], [5.015, 9.303, 12.552], [-0.003, 3.218, 16.155], [2.282, 10.491, 19.589], [3.93, 7.09, 17.776], [9.722, 1.647, 16.299], [0.74, 6.04, 12.87], [5.489, 1.403, 12.813], [1.81, 4.953, 19.346], [9.828, 7.349, 13.8], [5.15, 1.436, 14.694], [3.125, 5.239, 13.878]]}, "run_times": ["melt and quench of 2 cells with the learned potential PET-MAD, 64 runs (164 atoms): 2,000 to 4,723 s each on 4 vCPUs (AMD EPYC, Intel Xeon).", "r²SCAN relaxation, 128 runs (164 atoms): 108 to 701 s each on 16 vCPUs (AMD EPYC, Intel Xeon).", "HSE06 single point, 4 runs (164 atoms): 412 to 460 s each on 16 vCPUs (AMD EPYC)."]}